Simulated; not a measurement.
{"material": "amorphous Si₁₅Se₈₅", "nominal_atomic_percent": {"Se": 85.0, "Si": 15.0}, "how_its_cells_were_made": "A learned potential (a NEP) cooled 6 melts of about 100 atoms (starting temperature 1200 K) at 0.7 K/ps, under 0.3 GPa, and another, PET-MAD, annealed them. VASP, in r²SCAN+rVV10 without spin, then relaxed each glass's atoms and volume at 0 K. The melts were cooled under a load, which was chosen to bring six trial glasses near their measured densities. So fast a quench leaves more disorder than a real glass has, and the composition may really crystallise or unmix.", "cell": "Number 1 of 6. One cell's values scatter about the glass's.", "atoms_in_the_cell": {"Se": 85, "Si": 15}, "structure": {"method": "A learned potential's quench, last relaxed in r²SCAN+rVV10 by our DFT code.", "cubic_cell_side_angstrom": 14.553, "positions_angstrom": {"Se": [[1.74, 12.82, 9.11], [13.72, 3.39, 6.66], [4.87, 5.48, 7.65], [2.51, 2.4, 12.18], [1.06, 14.43, 10.71], [1.99, 0.79, 6.18], [6.08, 3.4, 12.81], [8.82, 10.63, 6.21], [9.55, 4.73, 10.41], [5.98, 6.69, 0.76], [4.21, 11.62, 13.96], [10.39, 2.2, 3.56], [9.48, 1.07, 10.75], [8.92, 14.12, 5.14], [3.43, 12.58, 4.34], [9.5, 6.02, 0.31], [0.93, 11.64, 1.85], [4.14, 2.06, 9.13], [3.39, 1.73, 2.81], [6.96, 9.62, 9.15], [7.82, 4.65, 4.37], [1.3, 6.93, 9.82], [2.54, 5.76, 11.39], [4.25, 13.45, 0.89], [12.5, 4.89, 2.43], [11.76, 12.54, 3.19], [4.0, 13.19, 8.65], [0.43, 5.96, 14.45], [12.94, 4.16, 11.6], [10.51, 0.27, 14.32], [5.47, 2.77, 2.63], [12.82, 2.38, 10.03], [2.76, 9.05, 4.22], [8.19, 6.94, 3.87], [10.95, 9.76, 6.74], [0.14, 2.48, 8.64], [12.93, 3.02, 13.63], [7.77, 9.76, 13.92], [1.26, 4.23, 1.24], [8.41, 9.46, 1.63], [5.34, 10.22, 7.48], [14.47, 0.73, 3.37], [1.47, 9.78, 7.75], [12.56, 11.84, 13.85], [7.85, 2.77, 7.58], [12.49, 0.29, 6.28], [4.2, 9.76, 0.88], [10.22, 2.47, 7.44], [0.18, 5.45, 6.26], [9.17, 6.39, 7.34], [12.52, 6.87, 9.13], [6.22, 5.53, 9.59], [0.78, 14.46, 14.34], [2.26, 7.0, 13.41], [6.13, 8.91, 5.7], [7.39, 13.42, 8.47], [12.96, 10.58, 10.17], [2.04, 5.77, 2.93], [9.78, 8.5, 10.56], [5.56, 4.22, 4.58], [14.2, 9.7, 2.27], [6.93, 14.34, 13.29], [5.52, 0.71, 5.83], [3.14, 4.06, 8.39], [7.09, 1.93, 14.28], [1.17, 10.88, 12.72], [2.96, 8.48, 8.95], [5.96, 10.31, 11.1], [11.33, 4.25, 4.35], [4.95, 8.34, 12.07], [9.26, 12.23, 11.72], [1.05, 8.59, 5.75], [12.84, 8.23, 12.76], [3.89, 3.34, 13.76], [13.55, 0.55, 1.24], [5.64, 11.96, 3.9], [10.65, 2.62, 14.13], [2.09, 4.74, 5.0], [2.9, 14.54, 12.17], [11.79, 8.99, 4.69], [11.43, 6.73, 1.49], [4.41, 7.53, 4.91], [10.83, 12.87, 8.4], [14.37, 11.88, 5.41], [6.24, 13.37, 2.05]], "Si": [[3.89, 0.6, 7.42], [0.21, 12.22, 14.32], [10.49, 1.15, 5.58], [9.04, 12.79, 7.01], [9.22, 13.54, 9.85], [3.64, 0.3, 4.64], [13.03, 10.77, 3.92], [10.24, 6.63, 9.33], [12.07, 8.54, 10.64], [9.09, 14.34, 12.59], [8.13, 4.78, 8.62], [8.04, 7.21, 1.62], [5.77, 8.68, 14.18], [13.26, 13.66, 4.48], [13.54, 10.39, 12.38]]}}, "density": {"method": "The volume that VASP's r²SCAN+rVV10 gave after the learned potential's quench.", "known_error": "It was about 4% under the measured density in 32 chalcogenide glasses and films.", "g_per_cm3": 3.84}, "thermal_conductivity": {"method": "Calculated by the harmonic theory of Allen and Feldman, in r²SCAN+rVV10 without spin, by our plane-wave PAW DFT code. That relaxed the cell's atoms again at its volume, to 0.003 eV/Å, and found its force constants by perturbation theory, at 300 eV and Γ. They were interpolated to 4×4×4 wavevectors, with the long-ranged forces of the Born charges. A mode's diffusivity sums its couplings to the others by the heat flux, and we gave that sum's delta function a Gaussian's standard deviation of 0.39 meV, which is four spacings of the lower half of the modes. The modes have Bose–Einstein statistics, and the structure is frozen at every temperature. Anharmonicity, the long free paths of sound waves, any electrons' heat and a film's interfaces are left out.", "known_error": "It usually reads low, and it failed its check on changes. For about 35 chalcogenide glasses and films at room temperature, it gave a median of about 0.75 of the measured value, and 0.6 to 1.15 for eight in ten. Most bulk selenides read about 0.7, as did Ge₂Sb₂Te₅, the best-measured film, while one laboratory's films and two Te-rich glasses mostly read high. It followed the changes among bulk Ge–Ga–Se glasses, but among like tellurides it did worse than assuming none. Other temperatures are unchecked, and many such glasses soften or crystallise below 600 K.", "at_300_k_w_per_m_k": 0.134, "along_x_y_and_z_at_300_k_w_per_m_k": [0.113, 0.124, 0.166], "by_temperature_w_per_m_k": {"100 K": 0.122, "150 K": 0.128, "200 K": 0.131, "250 K": 0.133, "300 K": 0.134, "400 K": 0.136, "500 K": 0.136, "600 K": 0.137}}, "dielectric_response": {"method": "Perturbation theory in r²SCAN+rVV10 by our DFT code, on one shifted k-point, with the ions' part from the harmonic modes at Γ. One soft mode can dominate that part in a cell.", "known_error": "These weren't checked against measurements, and defect levels in a quenched cell's gap can inflate them. In 99 chalcogenide cells the electronic constant was a median 6% above that of a method in VASP, and the static one 9%.", "electronic_dielectric_constant": 5.93, "static_dielectric_constant": 7.0, "mean_born_charges_e": {"Se": -0.4, "Si": 2.28}}, "run_times": ["r²SCAN+rVV10 relaxation, perturbation theory with a field and Allen–Feldman sums in our DFT code (100 atoms): 1,026 s on 16 vCPUs (AMD EPYC)."]}